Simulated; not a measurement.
{"material": "amorphous SiO₂/largely crystalline HfO₂ with an oxide layer of 75% Pm and 25% Mg", "family": "dipole layers between amorphous silica and largely crystalline hafnia", "design": {"dopant": "Pm", "codopant": "Mg", "share": 25}, "added_cations_1e14_per_cm2": {"Mg": 1.81, "Pm": 5.44}, "method": "Learned potentials made this structure. NEP89 quenched the two films, and PET-MAD relaxed them, and then, with every mass set to 25 u, melted the middle of the stack at 5000 K, held it at 3200 K for 4.5 ps, cooled it to 1400 K in 9 ps and then to 100 K, and relaxed it. r²SCAN in our DFT code at 500 eV (PAW, Γ point, dipole correction) then relaxed it for up to 12 steps, towards 0.12 eV/Å. Atoms tagged 0 stayed where the potentials put them, and those tagged 2 moved as one body. The undoped stacks' and crystalline oxides' values were calculated beforehand in our DFT code, with the same PAW files. A threshold shift is the vacuum step of a blank, which is the same stack with a layer of HfO₂, less this stack's. The learned potential is poor for open 4f shells, so it melted La in place of Pm, and only the DFT relaxation tells the two apart. There Pm is trivalent, with its 4f electrons held in the core, so their levels are left out of the gap.", "check_against_measurements": "This method missed its check: for six elements, differences between mean shifts were 0.32 V off, where 0.25 was allowed and predicting no change gives 0.44. That supports a large change's direction, and not its size. The other quantities are unchecked. No measured shift was compared for Pm.", "limits": "There is no silicon channel, gate metal or fixed charge, and the layer was put at the interface by hand. The potentials have no explicit long-range electrostatics. PET-MAD's energies favour large dipoles more than r²SCAN's do, so it probably exaggerates differences between layers. The slab's free faces can set its gap. The melt's height is fixed by an assumed volume for each oxide, which the added thickness mostly repeats.", "note": "This is one small glass. Its step scatters from glass to glass by 0.6 to 1.2 V, depending on the layer, so only the mean of many is a prediction. A state's shares are as our DFT code divides it among the atoms, and another division would give other shares.", "caution": "Some of these results are doubtful; see the notes after them.", "zero_of_the_shifts": "The blank only adds HfO₂ to HfO₂, which should shift nothing, yet its vacuum step lies 0.26 ± 0.05 V from that of the stack with no layer, for an unknown cause. So the zero of these shifts is unsure by about that much, and those from the blank were mostly more negative than the measured ones.", "threshold_shift_of_all_cells_V": {"mean": -0.619, "standard_error": 0.078, "cells": 128, "mean_from_the_stack_with_no_layer": -0.355}, "r2SCAN": {"vacuum_step_hafnia_less_silica_eV": 0.314, "slab_gap_eV": 3.462, "highest_filled_state_shares": {"O": 0.95, "Si": 0.0, "Hf": 0.05, "Mg": 0.0, "Pm": 0.0}, "lowest_empty_state_shares": {"O": 0.62, "Si": 0.36, "Hf": 0.0, "Mg": 0.0, "Pm": 0.02}, "threshold_shift_V": -1.265, "largest_force_left_eV_per_angstrom": 1.007, "dopants": {"Mg": {"effective_coordination_number": 4.49, "oxygen_bond_angstrom": 2.0, "share_of_its_oxygens_on_Si": 0.67, "share_of_its_oxygens_on_Hf": 0.44}, "Pm": {"effective_coordination_number": 6.13, "oxygen_bond_angstrom": 2.425, "share_of_its_oxygens_on_Si": 0.53, "share_of_its_oxygens_on_Hf": 0.62}}, "Si_O_Si_bridges": 39, "oxygens_on_one_Si": 17, "O_O_bonds": 0}, "structure_from_the_learned_potentials": {"cell_angstrom": [10.5, 10.5, 29.0], "elements": "O O O O Si O O Si O O O Si O O Si O O Si O O O O O O O O O O Si O Si O Si O O Si O Si O O O O Si O Si O O Si O O Si Si Si O O Si O O O O O Si Si O Si Si O Si Si Si O O O O O O O O O O Hf Hf Hf Hf Hf O Hf O O Hf Hf O O O O O O O O Hf O O O Hf Hf O Hf O O Hf Hf O Hf O O Hf O O O O O O Hf O O Hf Hf Hf O O Hf Hf Hf O Hf O O O O O O O O O Mg O Pm O Pm Pm O O Mg O Pm O Pm O O O O O Pm", "tags": "0100001010110000100011001011011001110111011010101010100011111110001101102121212122212111221212222211221212211112222121111221121121112222111112211111111111111111111", "positions_angstrom": [[1.927, 1.31, 7.673], [9.893, 9.125, 12.343], [3.949, 4.829, 5.902], [0.362, 1.265, 5.552], [1.901, 1.433, 6.04], [4.692, 8.739, 5.418], [6.649, 3.665, 12.699], [2.369, 4.428, 6.032], [1.399, 0.889, 12.561], [0.579, 6.617, 7.476], [7.524, 8.148, 12.747], [7.539, 4.293, 11.546], [9.398, 4.539, 7.253], [5.057, 4.369, 8.102], [8.849, 8.543, 6.098], [2.846, 0.21, 5.526], [5.684, 0.455, 14.689], [0.757, 1.27, 8.789], [10.086, 7.746, 5.376], [2.122, 8.178, 5.897], [0.581, 2.597, 9.751], [8.796, 3.419, 10.967], [7.41, 8.107, 5.465], [7.438, 3.297, 8.478], [5.102, 2.567, 9.824], [5.612, 6.641, 6.711], [4.412, 8.069, 9.647], [6.72, 6.222, 14.22], [5.364, 5.053, 6.672], [8.438, 3.146, 17.502], [4.167, 2.164, 11.082], [6.166, 9.104, 7.536], [8.04, 3.655, 7.001], [3.086, 1.083, 10.547], [10.433, 5.057, 9.547], [9.399, 8.151, 9.203], [9.86, 1.13, 7.985], [8.934, 2.829, 15.967], [5.225, 1.256, 11.999], [0.861, 0.073, 9.88], [2.357, 2.89, 5.478], [8.248, 8.684, 10.165], [3.658, 2.853, 15.905], [6.804, 4.389, 6.19], [1.863, 0.194, 11.194], [1.598, 4.3, 7.487], [4.996, 9.117, 11.937], [5.981, 8.136, 6.228], [7.398, 10.432, 11.77], [1.528, 5.65, 5.277], [5.824, 10.38, 11.324], [9.491, 1.085, 6.398], [6.028, 3.708, 9.192], [8.904, 10.156, 5.946], [3.611, 9.394, 7.724], [0.962, 7.053, 5.958], [9.644, 9.142, 16.424], [0.155, 7.643, 9.93], [8.149, 5.74, 11.956], [2.418, 9.143, 11.377], [6.483, 4.722, 10.36], [8.414, 9.126, 11.778], [3.821, 8.276, 11.163], [8.875, 8.168, 7.672], [4.966, 9.235, 8.615], [0.256, 5.11, 7.991], [3.382, 6.891, 11.831], [10.341, 3.789, 10.575], [3.306, 9.262, 6.124], [7.927, 6.669, 13.262], [5.57, 10.33, 9.696], [8.444, 2.309, 6.178], [2.694, 6.492, 23.661], [2.794, 2.409, 19.33], [2.69, 1.243, 23.664], [6.028, 4.825, 16.931], [6.192, 8.932, 23.72], [6.295, 2.475, 19.163], [4.439, 1.283, 21.71], [2.608, 10.424, 20.091], [9.693, 5.121, 22.189], [4.442, 2.536, 23.294], [0.943, 7.785, 23.291], [2.495, 6.067, 16.068], [7.941, 7.785, 23.291], [9.847, 1.491, 15.646], [6.12, 6.568, 16.225], [6.023, 9.122, 16.578], [7.941, 1.285, 21.709], [0.942, 2.535, 23.292], [1.074, 1.424, 19.588], [2.693, 8.933, 23.723], [2.716, 5.343, 20.062], [0.944, 4.006, 21.903], [0.938, 1.284, 21.708], [2.693, 3.684, 23.721], [9.691, 6.489, 23.662], [7.939, 6.535, 21.707], [5.908, 7.048, 18.212], [2.688, 9.078, 18.52], [6.19, 6.492, 23.661], [9.692, 3.681, 23.715], [2.925, 6.894, 17.995], [2.695, 10.371, 22.194], [9.635, 9.274, 18.453], [6.192, 1.243, 23.664], [6.192, 5.122, 22.19], [9.882, 2.484, 19.562], [2.923, 9.302, 16.453], [6.246, 9.074, 18.645], [4.548, 1.503, 19.589], [7.942, 9.258, 21.904], [6.192, 10.372, 22.194], [9.693, 8.929, 23.715], [6.193, 3.683, 23.718], [8.139, 1.549, 19.52], [4.44, 6.533, 21.704], [1.066, 7.255, 15.271], [4.465, 10.494, 18.209], [1.007, 0.082, 17.988], [6.236, 0.034, 20.102], [4.442, 4.006, 21.904], [4.442, 7.784, 23.291], [4.43, 3.3, 14.546], [5.964, 5.229, 20.094], [7.943, 2.536, 23.292], [4.446, 0.111, 16.171], [9.884, 6.096, 15.801], [4.442, 9.256, 21.905], [9.858, 5.381, 20.016], [1.026, 6.152, 19.333], [4.418, 6.39, 19.565], [9.694, 10.371, 22.192], [0.946, 9.258, 21.905], [2.693, 5.121, 22.191], [7.942, 4.008, 21.902], [0.813, 8.149, 19.04], [2.816, 1.459, 15.481], [4.28, 6.565, 15.35], [0.585, 5.7, 17.393], [7.456, 2.351, 15.338], [9.692, 1.239, 23.664], [0.941, 6.532, 21.707], [8.195, 6.576, 16.63], [6.472, 3.01, 17.174], [2.246, 5.302, 13.959], [7.86, 5.58, 18.934], [3.526, 3.34, 11.945], [1.622, 3.119, 13.539], [4.548, 5.291, 13.189], [2.699, 4.039, 16.386], [7.934, 0.183, 17.978], [6.003, 2.236, 13.852], [9.662, 0.018, 20.047], [0.889, 6.959, 12.35], [4.364, 8.39, 19.529], [7.81, 10.368, 15.502], [4.73, 2.138, 16.913], [9.412, 6.699, 13.894], [9.694, 4.128, 15.298], [8.078, 8.185, 19.002], [0.567, 4.352, 11.897], [0.958, 10.182, 15.518]]}, "structure_after_r2SCAN": {"cell_angstrom": [10.5, 10.5, 29.0], "elements": "O O O O Si O O Si O O O Si O O Si O O Si O O O O O O O O O O Si O Si O Si O O Si O Si O O O O Si O Si O O Si O O Si Si Si O O Si O O O O O Si Si O Si Si O Si Si Si O O O O O O O O O O Hf Hf Hf Hf Hf O Hf O O Hf Hf O O O O O O O O Hf O O O Hf Hf O Hf O O Hf Hf O Hf O O Hf O O O O O O Hf O O Hf Hf Hf O O Hf Hf Hf O Hf O O O O O O O O O Mg O Pm O Pm Pm O O Mg O Pm O Pm O O O O O Pm", "tags": "0100001010110000100011001011011001110111011010101010100011111110001101102121212122212111221212222211221212211112222121111221121121112222111112211111111111111111111", "positions_angstrom": [[1.927, 1.31, 7.673], [9.589, 9.924, 12.77], [3.949, 4.829, 5.902], [0.362, 1.265, 5.552], [1.901, 1.433, 6.04], [4.692, 8.739, 5.418], [6.997, 3.666, 12.628], [2.369, 4.428, 6.032], [1.642, 0.609, 12.527], [0.579, 6.617, 7.476], [7.776, 8.182, 12.174], [7.684, 4.244, 11.336], [9.398, 4.539, 7.253], [5.057, 4.369, 8.102], [8.849, 8.543, 6.098], [2.846, 0.21, 5.526], [6.22, 0.259, 14.233], [0.757, 1.27, 8.789], [10.086, 7.746, 5.376], [2.122, 8.178, 5.897], [0.713, 2.564, 9.735], [8.861, 3.307, 10.733], [7.41, 8.107, 5.465], [7.438, 3.297, 8.478], [5.055, 2.419, 9.641], [5.612, 6.641, 6.711], [4.55, 7.98, 9.578], [6.98, 6.243, 13.641], [5.364, 5.053, 6.672], [8.914, 3.135, 16.994], [4.084, 2.095, 10.902], [6.166, 9.104, 7.536], [8.04, 3.655, 7.001], [3.071, 0.95, 10.36], [10.574, 5.016, 9.564], [9.51, 8.337, 9.181], [9.86, 1.13, 7.985], [9.455, 2.733, 15.503], [5.086, 1.26, 11.916], [0.829, 0.01, 9.842], [2.357, 2.89, 5.478], [8.677, 9.432, 10.03], [4.062, 2.601, 15.486], [6.804, 4.389, 6.19], [1.946, 0.004, 11.076], [1.598, 4.3, 7.487], [5.019, 9.086, 11.91], [5.981, 8.136, 6.228], [7.287, 10.672, 11.698], [1.528, 5.65, 5.277], [5.754, 10.403, 11.301], [9.491, 1.085, 6.398], [5.985, 3.605, 9.148], [8.904, 10.156, 5.946], [3.611, 9.394, 7.724], [0.962, 7.053, 5.958], [10.129, 8.794, 15.788], [0.079, 7.555, 9.962], [8.321, 5.74, 11.395], [2.5, 8.946, 11.168], [6.356, 4.552, 10.395], [8.506, 9.577, 11.7], [3.951, 8.152, 11.091], [8.875, 8.168, 7.672], [4.966, 9.235, 8.615], [0.256, 5.11, 7.991], [3.645, 6.723, 11.72], [10.417, 3.714, 10.534], [3.306, 9.262, 6.124], [8.17, 6.711, 12.681], [5.53, 10.321, 9.679], [8.444, 2.309, 6.178], [3.233, 6.157, 23.027], [3.311, 2.101, 18.72], [3.229, 0.908, 23.03], [6.355, 4.595, 16.362], [6.731, 8.598, 23.086], [6.814, 2.142, 18.603], [4.978, 0.948, 21.076], [3.144, 10.12, 19.451], [10.232, 4.786, 21.556], [4.982, 2.201, 22.66], [1.482, 7.45, 22.657], [2.82, 5.822, 15.547], [8.48, 7.45, 22.657], [10.555, 1.538, 15.159], [6.47, 6.355, 15.673], [6.523, 8.799, 15.962], [8.48, 0.95, 21.075], [1.482, 2.2, 22.658], [1.596, 1.119, 18.969], [3.232, 8.598, 23.089], [3.219, 5.032, 19.436], [1.483, 3.672, 21.269], [1.477, 0.949, 21.074], [3.232, 3.349, 23.087], [10.23, 6.154, 23.028], [8.479, 6.2, 21.073], [6.42, 6.785, 17.672], [3.181, 8.759, 17.902], [6.73, 6.157, 23.028], [10.232, 3.346, 23.081], [3.38, 6.612, 17.421], [3.234, 10.036, 21.561], [10.153, 9.012, 17.837], [6.731, 0.908, 23.03], [6.731, 4.786, 21.557], [10.422, 2.172, 18.918], [3.354, 9.024, 15.814], [6.748, 8.775, 18.018], [5.054, 1.179, 18.961], [8.481, 8.923, 21.27], [6.731, 10.037, 21.56], [10.232, 8.594, 23.081], [6.732, 3.348, 23.084], [8.668, 1.264, 18.953], [4.979, 6.198, 21.071], [1.484, 7.066, 14.504], [4.99, 10.151, 17.589], [1.486, -0.217, 17.354], [6.762, -0.298, 19.476], [4.981, 3.671, 21.27], [4.981, 7.448, 22.658], [4.879, 3.097, 14.189], [6.514, 4.922, 19.459], [8.482, 2.201, 22.658], [4.904, -0.164, 15.594], [10.226, 6.059, 15.225], [4.981, 8.921, 21.271], [10.355, 5.082, 19.381], [1.516, 5.899, 18.79], [4.935, 6.065, 18.964], [10.233, 10.036, 21.558], [1.485, 8.922, 21.271], [3.232, 4.786, 21.557], [8.481, 3.673, 21.269], [1.316, 7.893, 18.487], [3.232, 1.226, 15.001], [4.607, 6.254, 14.819], [0.974, 5.656, 16.772], [8.038, 2.098, 14.898], [10.232, 0.904, 23.03], [1.48, 6.197, 21.073], [8.535, 6.295, 16.066], [6.93, 2.826, 16.703], [2.526, 4.952, 13.602], [8.37, 5.452, 18.351], [3.452, 3.304, 11.689], [1.62, 2.858, 13.577], [4.835, 4.958, 12.844], [3.02, 3.753, 15.903], [8.516, -0.06, 17.362], [6.471, 2.067, 13.534], [10.193, -0.281, 19.444], [1.314, 6.374, 12.236], [4.833, 8.068, 18.917], [8.339, 10.21, 14.967], [5.162, 1.877, 16.462], [9.659, 6.68, 13.328], [10.16, 4.045, 14.749], [8.615, 7.893, 18.379], [0.598, 4.135, 11.912], [1.408, 10.003, 14.965]]}, "notes_on_the_results": {"known_limit": "Where our DFT code holds a lanthanide's 4f shell in the core, it uses pslibrary's PAW files with an added f projector. That projector was set by agreement with VASP, so a repeat in VASP isn't wholly independent. "}, "run_times": ["melt and quench of 2 cells with the learned potential PET-MAD, 64 runs (163 atoms): 2,687 to 6,973 s each on 4 vCPUs (AMD EPYC, Intel Xeon).", "r²SCAN relaxation in our DFT code, 128 runs (163 atoms): 160 to 1,145 s each on 16 vCPUs (AMD EPYC, Intel Xeon).", "HSE06 single point in our DFT code, 4 runs (163 atoms): 549 to 961 s each on 16 vCPUs (AMD EPYC, Intel Xeon)."]}